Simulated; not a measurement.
{"formula": "Mg3CdTe4", "space_group": "P-43m", "property": "band gap", "method": {"name": "HSE06, without phonons or spin–orbit coupling, but for the values that name the coupling", "program": "dft", "known_error": "In our tests on 150 semiconductors to which it gave 1 to 4 eV, HSE06 missed the measured gap by 0.3 eV on average, and was up to about 1 eV too narrow in ionic ones."}, "notes": ["The change that spin–orbit coupling makes to the gap is from HSE06 made self-consistent with it.", "In our tests on 16 gaps under 4 eV, HSE06 with the coupling was 0.2 eV narrower than measured on average, and it can be 1 eV narrower in an ionic crystal."], "structure": {"cell": {"a": 6.458}, "sites": [["Mg", "3c", 0, 0.5, 0.5], ["Cd", "1a", 0, 0, 0], ["Te", "4e", 0.253, 0.253, 0.253]], "relaxed_in": "r²SCAN+rVV10", "starting_structure": "a calculated one from the Alexandria database"}, "values": {"band_gap_eV": 2.76, "gap_type": "direct", "valence_top_at": "Γ", "conduction_bottom_at": "Γ", "least_direct_gap_eV": 2.76, "band_gap_with_spin_orbit_eV": 2.47, "least_direct_gap_with_spin_orbit_eV": 2.47}, "measured": ["Measured on Mg3CdTe4 (alloy, F-43m): band gap 2.8 eV (film)."], "ground_state": {"method": "r²SCAN+rVV10", "program": "dft", "energy_above_hull_meV_per_atom": 2, "band_gap_eV": 2.41, "band_gap_with_spin_orbit_eV": 2.15, "magnetic_order": "none"}, "run_times": {"this_property": ["HSE06 single point, 2 runs (8 atoms): 8 s (3×3×3 k-mesh) and 11 s (32 k-points) on 16 vCPUs (AMD EPYC).", "HSE06+SOC single point (8 atoms, 3×3×3 k-mesh): 33 s on 16 vCPUs (AMD EPYC).", "Together these used 14 vCPU-minutes."]}}